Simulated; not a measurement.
{"formula": "Sc7Rh2Se2", "space_group": "Imm2", "property": "orbital make-up of the electronic states", "method": {"name": "r²SCAN, with Löwdin's projections of the states", "program": "our DFT code", "known_error": "In our tests on 61 crystals, our DFT code and VASP agreed within 0.05 eV on a centre and 1 point on a share nine times in ten, but another choice of orbitals often changes a share by 10 to 60% of itself, and typically moves a centre by 0.1 eV, or by 0.3 for an early metal's d and 0.7 for a metal's p."}, "notes": ["Our DFT code projects the states on free atoms' orbitals, made orthogonal by Löwdin's method, and our own script averages over energy, so counts and shares are approximate.", "A shell's centre is the mean energy of the middle 80% of its filled states, over all its element's atoms, and its marks are the means around their 10% and 90% points. Its count includes its share of the bonds, so a formally empty shell has one too.", "Energies are from the Fermi level, and states are counted down to −12 eV, or −17 for Sc 3d and Se 4p. A shell may have gaps between its marks, so its centre is a mean and needn't be a level. Weight in a distant band can pull a mark far out, and the centre too.", "Densities of states are of both spins, and are converged to about 5%, except beside narrow peaks and in dips. Those at the Fermi level are averaged over about 0.1 eV, so beside a steep edge they take in its tail.", "The rest of the states lies in shells that aren't named, such as most elements' outer s, or in no orbital, as between the atoms. Most metals' empty p shells aren't projected on, so their neighbours' counts and shares take in part of that weight.", "The d shell of Sc is wide enough to take in part of the neighbours' states, so its weight in the filled states and at the Fermi level can be too high.", "These states are calculated without spin–orbit coupling, which would split Se 4p."], "structure": {"cell": {"a": 3.655, "b": 14.118, "c": 8.634}, "sites": [["Sc", "2a", 0, 0, 0], ["Sc", "4d", 0, 0.1235, 0.4091], ["Sc", "4d", 0, 0.3182, 0.6261], ["Sc", "4d", 0, 0.3607, 0.2552], ["Rh", "4d", 0, 0.2383, 0.9331], ["Se", "2a", 0, 0, 0.6584], ["Se", "2b", 0, 0.5, 0.7557]], "relaxed_in": "r²SCAN", "starting_structure": "a calculated one, made by putting other elements into a structure from the Materials Project or the Crystallography Open Database and relaxing it with the learned potential PET-OMat"}, "values": {"filled_shells": {"Sc 3d": {"electrons_per_atom": 1.8, "centre_eV": -1.84, "lower_mark_eV": -4.7, "upper_mark_eV": -0.2}, "Rh 4d": {"electrons_per_atom": 8.4, "centre_eV": -2.9, "lower_mark_eV": -3.5, "upper_mark_eV": -2.3}, "Se 4p": {"electrons_per_atom": 4.8, "centre_eV": -4.84, "lower_mark_eV": -6.0, "upper_mark_eV": -2.9}}, "states_at_the_fermi_level_per_eV_per_atom": 0.66, "mean_states_per_eV_per_atom_in_ranges_from_the_fermi_level": {"−1.5 to 0 eV": 0.62, "−0.3 to 0 eV": 0.65, "0 to 0.3 eV": 0.72, "0 to 1.5 eV": 0.95}, "shares_at_the_fermi_level_percent": {"Sc 3d": 80, "Rh 4d": 5, "Se 4p": 1, "the rest": 15}, "states_at_the_fermi_level_per_eV_per_atom_of_its_element": {"Sc 3d": 0.82, "Rh 4d": 0.19, "Se 4p": 0.028}}, "ground_state": {"method": "r²SCAN", "program": "our DFT code", "energy_above_hull_meV_per_atom": 0, "magnetic_order": "none"}, "notes_on_the_results": {"notes": ["Within 1.5 eV of the Fermi level the density of states, per eV and atom and averaged over about 0.1 eV, is highest (1.17) at +0.70 eV. Within 1.5 eV of the Fermi level it is lowest (0.21) at −1.45 eV."]}, "run_times": {"this_property": ["Our DFT code, r²SCAN single point with density of states (11 atoms, 11×11×11 k-mesh, 20×20×20 k-mesh for the density of states): 4.4 min on 16 vCPUs (AMD EPYC)."]}}